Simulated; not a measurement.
{"formula": "Ba2B10O17", "space_group": "P-1", "property": "relaxed structure and ground state", "method": {"name": "r²SCAN", "program": "dft", "in_general": "The crystal is relaxed with density functional theory in a plane-wave PAW code, using r²SCAN, a meta-GGA functional, with spin. DFT starts from a learned potential's guess (PET-MAD or PET-OMat) where that lies near the starting structure, and from the starting structure too where the guess goes far. A few collinear magnetic orders are tried wherever a moment survives, and the relaxation keeps the starting symmetry unless such an order lowers it. All this is at 0 K, for perfectly ordered crystals, without zero-point energy, spin–orbit coupling, a Hubbard U or long-range dispersion forces."}, "values": {"volume_Å3_per_atom": 10.79, "density_g_per_cm3": 3.47, "formation_energy_eV_per_atom": -2.769, "cohesive_energy_eV_per_atom": 6.71, "band_gap_eV": 6.47, "least_direct_gap_eV": 6.55, "magnetic_order": "none"}, "structure": {"cell": {"a": 6.732, "b": 9.926, "c": 10.116, "alpha": 76.09, "beta": 82.74, "gamma": 72.88}, "sites": [["Ba", "2i", 0.2279, 0.4775, 0.2097], ["Ba", "2i", 0.2477, 0.0219, 0.278], ["B", "2i", 0.0142, 0.7686, 0.4742], ["B", "2i", 0.1356, 0.2497, 0.9798], ["B", "2i", 0.2164, 0.7069, 0.8839], ["B", "2i", 0.2365, 0.5045, 0.5308], ["B", "2i", 0.247, 0.1071, 0.6979], ["B", "2i", 0.2698, 0.9905, 0.9532], ["B", "2i", 0.2727, 0.7991, 0.6299], ["B", "2i", 0.3008, 0.3894, 0.7828], ["B", "2i", 0.3577, 0.2436, 0.4765], ["B", "2i", 0.5038, 0.729, 0.0108], ["O", "2i", 0.0509, 0.1337, 0.6602], ["O", "2i", 0.0706, 0.6654, 0.9774], ["O", "2i", 0.1343, 0.0976, 0.0087], ["O", "2i", 0.121, 0.6242, 0.4482], ["O", "2i", 0.1603, 0.3117, 0.8327], ["O", "2i", 0.1564, 0.7767, 0.7538], ["O", "2i", 0.1668, 0.2311, 0.4301], ["O", "2i", 0.1674, 0.8293, 0.5153], ["O", "2i", 0.2491, 0.498, 0.6675], ["O", "2i", 0.2949, 0.2629, 0.0552], ["O", "2i", 0.3216, 0.0087, 0.8155], ["O", "2i", 0.3642, 0.8659, 0.0396], ["O", "2i", 0.3462, 0.3953, 0.4693], ["O", "2i", 0.3976, 0.1577, 0.6145], ["O", "2i", 0.4157, 0.6702, 0.9194], ["O", "2i", 0.4742, 0.8022, 0.6258], ["O", "2i", 0.469, 0.374, 0.8519]], "relaxed_in": "r²SCAN", "starting_structure": "a measured one from the Crystallography Open Database", "before_relaxation": {"space_group": "P-1", "cell": {"a": 6.713, "b": 9.87, "c": 10, "alpha": 76.86, "beta": 83.2, "gamma": 73.33}, "sites": [["Ba", "2i", 0.2269, 0.4766, 0.2026], ["Ba", "2i", 0.2517, 0.0198, 0.2783], ["B", "2i", 0.0182, 0.7677, 0.4733], ["B", "2i", 0.1418, 0.2532, 0.9828], ["B", "2i", 0.2059, 0.7041, 0.8825], ["B", "2i", 0.2378, 0.5043, 0.5288], ["B", "2i", 0.2439, 0.1106, 0.6989], ["B", "2i", 0.2587, 0.995, 0.9553], ["B", "2i", 0.2772, 0.8027, 0.6299], ["B", "2i", 0.3035, 0.3872, 0.7813], ["B", "2i", 0.3543, 0.2433, 0.4757], ["B", "2i", 0.487, 0.7331, 0.0173], ["O", "2i", 0.0475, 0.135, 0.6623], ["O", "2i", 0.0517, 0.6559, 0.9628], ["O", "2i", 0.123, 0.1037, 0.0101], ["O", "2i", 0.1233, 0.6236, 0.4456], ["O", "2i", 0.1565, 0.3162, 0.8349], ["O", "2i", 0.157, 0.7825, 0.7529], ["O", "2i", 0.1627, 0.2303, 0.429], ["O", "2i", 0.1735, 0.8308, 0.5133], ["O", "2i", 0.248, 0.4976, 0.6664], ["O", "2i", 0.3154, 0.2558, 0.0539], ["O", "2i", 0.3202, 0.0135, 0.8183], ["O", "2i", 0.3457, 0.8702, 0.0435], ["O", "2i", 0.3471, 0.3961, 0.4653], ["O", "2i", 0.3942, 0.1611, 0.6153], ["O", "2i", 0.3974, 0.6653, 0.9311], ["O", "2i", 0.4782, 0.8061, 0.6269], ["O", "2i", 0.4793, 0.3664, 0.8446]]}}, "measured": ["Measured at an unlisted temperature: a = 6.713 Å, b = 9.870 Å, c = 10.000 Å, α = 76.86°, β = 83.20° and γ = 73.33° (Liu et al., Dalton Transactions, 2014; COD 7031260). The relaxed volume is 1.4% larger. In the measured cell, the relaxed fractional coordinates put every atom within 0.26 Å of its measured place."], "notes_on_the_results": {"notes": ["Relaxed Ba₂B₁₀O₁₇: space group P-1, 58 atoms in the primitive cell, 10.79 Å³ per atom, 3.47 g/cm³", "Neighbours: Ba1 and Ba2 have 10 O at 2.70 to 3.27 Å [1 more O at 3.42 to 3.46 Å]. B1, B2, B9 and B10 have 4 O at 1.44 to 1.51 Å. B3, B4, B5, B6, B7 and B8 have 3 O at 1.35 to 1.40 Å. O1, O2, O3, O4, O5, O6, O8, O11, O13, O14, O15 and O17 have 2 B at 1.35 to 1.51 Å (118 to 139° apart) and 1 Ba at 2.70 to 3.02 Å. O7 and O10 have 2 B at 1.44 to 1.47 Å (119 to 121° apart) and 2 Ba at 2.76 to 2.98 Å. O9 and O12 have 2 B at 1.36 to 1.48 Å (131 to 136° apart) and 1 Ba at 3.07 to 3.25 Å. O16 has 2 B at 1.36 and 1.48 Å (127° apart) and 2 Ba at 3.14 and 3.27 Å. The shortest Ba–B distance is 3.14 Å.", "Formation energy: −2.769 eV per atom, from bcc Ba (space group Im-3m), α-rhombohedral B (space group R-3m) and O₂ molecules.", "Magnetism: no moments survive from a start with parallel spins.", "Band gap (r²SCAN): 6.47 eV, indirect, from the zone-boundary point k = (0.5, 0, 0) to Γ. The least direct gap is 6.55 eV, at Γ. Here k is in the reciprocal axes of the conventional cell."]}, "run_times": {"this_calculation": ["The learned potential PET-MAD, first guess at the structure, which DFT may not use (58 atoms): 33 s on 4 vCPUs (AMD EPYC).", "r²SCAN single point, 2 runs (58 atoms): 19 s (18 k-points, spin-polarised) and 29 s (72 k-points) on 16 vCPUs (AMD EPYC).", "r²SCAN relaxation (58 atoms, 18 k-points, 8 steps): 24 s on 16 vCPUs (AMD EPYC).", "r²SCAN single point with band energies, 3 runs (58 atoms, 18 k-points): from 15 s (bands at 15 k-points) to 38 s (bands at 77 k-points) on 16 vCPUs (AMD EPYC), summing to 76 s.", "Together these used 42 vCPU-minutes."]}}